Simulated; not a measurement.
{"formula": "K2Pt(CN)6", "space_group": "P-31m", "property": "Seebeck coefficient against doping and temperature", "of": {"carriers": "holes"}, "method": {"name": "Boltzmann equation at a constant relaxation time, on r²SCAN's bands with spin–orbit coupling", "program": "The DFT code and BoltzTraP2 26.3.1", "known_error": "In our only tests with gaps over 1 eV in r²SCAN, on three oxides and TiCoSb, whose gaps reach 2.2 eV, it fell short of all 14 measured coefficients, typically by a third."}, "notes": ["BoltzTraP2 interpolated the bands from 24 k-points that symmetry leaves distinct, and misses further points near the edges by about 1 meV.", "Each mass is that of one parabolic band with as many holes and the same conductivity or Seebeck coefficient.", "The values without an axis are for grains of all orientations side by side.", "While one sign of carrier conducts, the coefficient depends on how the relaxation time changes with energy, and not on its length. The second set of values has scattering in proportion to the density of states, which in doped crystals missed measurements by more, nearly always falling short, and sometimes had the wrong sign.", "The highest power factor is sought among the dopings of 10¹⁷ to 10²¹ per cm³ that give the coefficient the carriers' own sign, and leave the Fermi level within 0.5 eV of the gap.", "Doping only moves the Fermi level in the static crystal's bands, which is crude at 10²¹ per cm³. Phonon drag and polarons are left out, and whether the crystal can be so doped or so heated isn't calculated.", "The remaining notes are on the crystal's structure and ground state.", "The gap in r²SCAN is typically 20 to 30% too narrow, by our tests."], "caution": "Some of these results are doubtful; see the notes after them.", "values": {"net_doping_per_cm3": [1e+18, 1e+19, 1e+20, 1e+21], "seebeck_coefficient_microvolt_per_K": {"300 K": [746, 547, 348, 140], "600 K": [758, 560, 360, 152], "900 K": [782, 584, 385, 182]}, "seebeck_coefficient_with_scattering_by_density_of_states_microvolt_per_K": {"300 K": [745, 546, 348, 146], "600 K": [765, 567, 368, 161], "900 K": [786, 587, 389, 186]}, "seebeck_coefficient_by_axis_microvolt_per_K": {"a": {"300 K": [764, 566, 366, 158], "600 K": [768, 569, 370, 161], "900 K": [786, 588, 389, 185]}, "c": {"300 K": [724, 526, 326, 116], "600 K": [744, 546, 346, 137], "900 K": [775, 577, 378, 178]}}, "conductivity_over_relaxation_time_1e18_per_ohm_m_s": {"300 K": [0.001, 0.01, 0.1, 0.87], "600 K": [0.00057, 0.0057, 0.056, 0.48], "900 K": [0.00039, 0.0039, 0.039, 0.34]}, "conductivity_over_relaxation_time_by_axis_1e18_per_ohm_m_s": {"a": {"300 K": [0.00083, 0.0083, 0.083, 0.75], "600 K": [0.00051, 0.005, 0.05, 0.44], "900 K": [0.00036, 0.0036, 0.036, 0.32]}, "c": {"300 K": [0.0015, 0.015, 0.14, 1.1], "600 K": [0.00069, 0.0069, 0.068, 0.56], "900 K": [0.00045, 0.0045, 0.045, 0.38]}}, "fermi_level_below_the_valence_band_top_eV": {"300 K": [-0.19, -0.14, -0.07, -0.01], "600 K": [-0.42, -0.3, -0.18, -0.05], "900 K": [-0.65, -0.47, -0.29, -0.1]}, "conductivity_mass_in_electron_masses": {"300 K": [27, 27, 27, 32], "600 K": [50, 50, 50, 59], "900 K": [72, 72, 73, 83]}, "seebeck_mass_in_electron_masses": {"300 K": [7.1, 7.0, 6.9, 5.5], "600 K": [3.9, 3.9, 3.8, 3.1], "900 K": [3.1, 3.1, 3.1, 2.7]}, "highest_power_factor_over_relaxation_time_1e10_W_per_m_K2_s": {"300 K": 2.0, "600 K": 1.2, "900 K": 1.1}, "doping_at_that_power_factor_per_cm3": {"300 K": 5e+20, "600 K": 6e+20, "900 K": 8e+20}, "seebeck_coefficient_at_that_power_factor_microvolt_per_K": {"300 K": 202, "600 K": 203, "900 K": 203}, "gap_of_these_bands_eV": 5.97}, "structure": {"cell": {"a": 7.427, "c": 6.701}, "sites": [["K", "2c", "1/3", "2/3", 0], ["Pt", "1b", 0, 0, 0.5], ["C", "6k", 0.2204, 0, 0.3256], ["N", "6k", 0.3457, 0, 0.2233]], "relaxed_in": "r²SCAN", "starting_structure": "a measured one from the Crystallography Open Database"}, "ground_state": {"method": "r²SCAN", "program": "dft", "energy_above_hull_meV_per_atom": 193, "magnetic_order": "none"}, "notes_on_the_results": {"notes": ["The holes are so heavy that they may hop rather than move in bands, which the calculation assumes.", "The bands have a gap of 5.97 eV, against a gap of 6.06 eV without spin–orbit coupling.", "Within 0.3 eV of their top, the valence bands have maxima at L (one valley) and at M (one valley, 0.29 eV lower). Valleys with a barrier of under 15 meV between them count as one."]}, "run_times": {"this_property": ["r²SCAN+SOC single point with band energies, 2 runs (15 atoms, 36 k-points, bands at 24 k-points): 10 to 12 s each on 16 vCPUs (AMD EPYC).", "BoltzTraP2, band interpolation and Boltzmann transport (15 atoms, 14 bands, 24 irreducible k-points): 4 s on 4 vCPUs (Intel Xeon).", "BoltzTraP2, band interpolation and search for valleys (15 atoms, 14 bands, 24 irreducible k-points): 2 s on 4 vCPUs (Intel Xeon).", "Together these used 6.3 vCPU-minutes."]}}